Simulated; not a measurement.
{"formula": "PbSe", "space_group": "Fm-3m", "property": "a dopant's or impurity's charge states, levels and formation energy", "of": {"defect": "Sn on Pb's site"}, "series": ["Guests on Pb's site in PbSe (Fm-3m)", "Sn on Pb's site in different crystals"], "results": {"r²SCAN+rVV10": {"method": {"name": "r²SCAN+rVV10 supercell at one k-point, searched from several starting structures in PBEsol, corrected for its size, and set against HSE06's band edges, with the energies of the states that are stable or nearly so from a larger supercell of 128 atoms at four k-points", "program": "VASP 6.6.1 for the supercells and the alignment of the band edges, and our DFT code for the host's permittivities, gap in HSE06 and competing phases, with our own scripts for the search, the relaxations and the size correction", "known_error": "As it's run here, against 16 measured levels of s and p elements on a site (12 in Si or Ge), this method was 0.09 eV off on average, or 7% of the gap (34% at worst), where guessing mid-gap is 31% off. That passed our mark. It gave no value for 2 more. For impurities of all sorts it missed our pass mark in Ge, since it lacked over a fifth of the levels and it often mistook the change from one guest to another: 29 levels were 24% of the gap off on average, and mostly too high. The tests of the method as it's run here weren't blind: the calculation, and our rules for which values count, were refined after results on those cases had been seen, though nothing was fitted to them. Formation energies were checked only for 8 interstitial 3d metals in Si, and were 0.43 eV (16%) from measured ones on average, and mostly too low.", "formation_energies": "They are VASP's, all lowered by 0.01 eV, which is our DFT code's difference from it on single points at a charge of 0, each with its own elements. That is because VASP's PAW files here are lighter."}, "values": {"host_band_gap_in_HSE06_eV": 0.72, "stable_charges": [0], "transition_levels": [], "formation_energy_with_fermi_level_at_valence_band_top_eV": {"+1": 0.39, "0": 0.12}, "formation_energy_with_fermi_level_in_mid_gap_eV": 0.12, "growth_for_these_energies": {"favours_the_defect": "most", "chemical_potentials_from_elements_at_0_K_eV": {"Sn": -0.58, "Pb": -0.96}, "in_equilibrium_with": ["solid SnSe from the Materials Project"]}}, "bader_charges": {"method": "Bader's partition of r²SCAN+rVV10's density in our DFT code, on VASP's structures and spins, in units of e. They are usually much smaller than formal charges.", "by_the_cell's_charge": {"0": {"guest": 0.96, "atom_that_it_replaces": 0.96, "nearest_neighbours": [{"element": "Se", "count": 6, "mean_charge": -0.95, "in_the_perfect_crystal": -0.96}]}}}, "second_code": {"method": "Our DFT code repeated the stable states in r²SCAN+rVV10 as single points on VASP's structures and spins, with its own PAW files and its own energies of the elements. It then searched each for a lower electronic state, with the spin free and the atoms held. The structures, the band edges, any change in a larger supercell and any hydrogen-like estimate are taken from the first calculation, so those aren't checked.", "formation_energy_from_the_elements_in_mid_gap": {"VASP_eV": 0.51, "dft_eV": 0.5, "difference_as_percent": -2.5}, "search_by_charge": {"0": "It found no state more than 0.05 eV lower."}}}, "HSE06": {"method": {"name": "HSE06 supercell at one k-point, with the atoms relaxed from where r²SCAN+rVV10 left them after a search in PBEsol, and corrected for its size, with r²SCAN+rVV10's changes of energy in a larger supercell of 128 atoms at four k-points", "program": "Our DFT code, after the semilocal runs in VASP 6.6.1, with our own scripts for the search, the relaxations and the size correction", "known_error": "As it's run here, against 18 measured levels of s and p elements on a site (13 in Si or Ge), this method was 0.08 eV off on average, or 9% of the gap (36% at worst), and mostly too high, where guessing mid-gap is 32% off. That passed our mark. For impurities of all sorts it missed our pass mark in Ge, since it lacked over a fifth of the levels and it often mistook the change from one guest to another: 30 levels were 24% of the gap off on average, and mostly too high. The tests of the method as it's run here weren't blind: the calculation, and our rules for which values count, were refined after results on those cases had been seen, though nothing was fitted to them."}, "values": {"host_band_gap_eV": 0.72, "stable_charges": [0], "transition_levels": []}}, "DD-RSH-CAM": {"method": {"name": "DD-RSH-CAM supercell at one k-point, with the atoms relaxed from where r²SCAN+rVV10 left them after a search in PBEsol, and corrected for its size, with r²SCAN+rVV10's changes of energy in a larger supercell of 128 atoms at four k-points", "program": "Our DFT code, after the semilocal runs in VASP 6.6.1, with our own scripts for the search, the relaxations and the size correction", "known_error": "As it's run here, against 16 measured levels of s and p elements on a site (13 in Si or Ge), this method was 0.10 eV off on average, or 10% of the gap (42% at worst), and mostly too high, where guessing mid-gap is 31% off. That passed our mark. It gave no value for 2 more. For impurities of all sorts it missed our pass mark in Ge, since it lacked over a fifth of the levels and it often mistook the change from one guest to another: 30 levels were 23% of the gap off on average, and mostly too high. The tests of the method as it's run here weren't blind: the calculation, and our rules for which values count, were refined after results on those cases had been seen, though nothing was fitted to them."}, "values": {"host_band_gap_eV": 0.54, "stable_charges": [0], "transition_levels": []}}}, "formation_energy_from_the_elements_in_mid_gap": {"about": "The guest comes from its element at 0 K, and any atom that it replaces returns to its own, so no compound limits their chemical potentials. The Fermi level is in the middle of HSE06's gap, and each method has its own lowest charge there. The elements have r²SCAN's structures and magnetic orders in each method, but for weak moments and moves worth under 0.05 eV, and any change that r²SCAN found in a larger supercell is added in each. Unless it's noted otherwise, the r²SCAN and rev-vdW-DF2 values are VASP's, shifted by our DFT code's difference from it on single points in r²SCAN. The HSE06 value comes from the same code and supercells as its levels, with no dispersion forces. The rev-vdW-DF2 value comes from single points in VASP on r²SCAN's structures and spins, at each charge within 0.5 eV of the lowest in r²SCAN. HSE06's and rev-vdW-DF2's formation energies haven't been checked against measurements.", "r²SCAN+rVV10": {"program": "VASP, shifted towards our DFT code", "charge": 0, "energy_eV": 0.5}, "HSE06": {"program": "our DFT code", "charge": 0, "energy_eV": 0.43, "by_charge_with_fermi_level_at_valence_band_top_eV": {"0": 0.43}}, "rev-vdW-DF2": {"program": "VASP, shifted towards our DFT code", "charge": 0, "energy_eV": 0.19}, "agreement": {"on_the_sign": "they agree", "spread_eV": 0.31, "spread_as_percent_of_the_mean_size": 83}}, "explaining_quantities": {"about": "These are for the first supercell, and the charges that came out stable, except those whose energy is only an estimate. Each functional relaxes from the last one's structure, and stops once it's predicted to gain under 8 meV more (16 in r²SCAN, after its first step), so distances may be a few hundredths of an Å off its own minimum, or still the last one's. One k-point can split bonds that should be equal, by as much as 6% for a soft centre in a narrow gap, and so a splitting of that size doesn't show a real distortion. A guest's move off its site may be false too. Orbitals are Kohn–Sham ones at the supercell's one k-point, which misses the band edges, and count from that functional's own valence-band top with no correction for the cell's charge, so they aren't transition levels. The nearest atoms needn't all be bonded.", "host_band_edges_on_r²SCAN+rVV10's_structure_with_the_mean_potentials_aligned": {"r²SCAN+rVV10": {"valence_band_top_eV": 0.0, "conduction_band_bottom_eV": 0.57}, "HSE06": {"valence_band_top_eV": -0.12, "conduction_band_bottom_eV": 0.6}}, "host_static_permittivity_in_r²SCAN_principal_values": [215.4, 215.4, 215.4], "r²SCAN+rVV10": {"moments_and_shares": "within VASP's atomic spheres", "nearest_atoms_of_the_replaced_atom_Å": {"Se": [3.07, 3.07, 3.07, 3.07, 3.07, 3.07]}, "by_charge": {"0": {"no_atom_moved_in_this_functional": true, "nearest_atoms_Å": {"Se": [3.0, 3.01, 3.02, 3.03, 3.04, 3.05]}, "guest_off_its_site_Å": 0.02, "largest_move_of_a_host_atom_Å": 0.06, "the_cell's_moment_μB": 0, "highest_filled_orbital": {"eV": -0.24, "percent_on_the_guest": 12}, "lowest_empty_orbital": {"eV": 0.9, "percent_on_the_guest": 3}}}}, "HSE06": {"moments_and_shares": "Hirshfeld's and Voronoi's, in our DFT code", "nearest_atoms_of_the_replaced_atom_Å": {"Se": [3.07, 3.07, 3.07, 3.07, 3.07, 3.07]}, "by_charge": {"0": {"no_atom_moved_in_this_functional": true, "nearest_atoms_Å": {"Se": [3.0, 3.01, 3.02, 3.03, 3.04, 3.05]}, "guest_off_its_site_Å": 0.02, "largest_move_of_a_host_atom_Å": 0.06, "the_cell's_moment_μB": 0, "highest_filled_orbital": {"eV": -0.3, "percent_on_the_guest": 8}, "lowest_empty_orbital": {"eV": 1.07, "percent_on_the_guest": 2}}}}, "DD-RSH-CAM": {"moments_and_shares": "Hirshfeld's and Voronoi's, in our DFT code", "nearest_atoms_of_the_replaced_atom_Å": {"Se": [3.07, 3.07, 3.07, 3.07, 3.07, 3.07]}, "by_charge": {"0": {"no_atom_moved_in_this_functional": true, "nearest_atoms_Å": {"Se": [3.0, 3.01, 3.02, 3.03, 3.04, 3.05]}, "guest_off_its_site_Å": 0.02, "largest_move_of_a_host_atom_Å": 0.06, "the_cell's_moment_μB": 0, "highest_filled_orbital": {"eV": -0.33, "percent_on_the_guest": 7}, "lowest_empty_orbital": {"eV": 0.9, "percent_on_the_guest": 2}}}}}, "structure": {"host": {"relaxed_in": "r²SCAN+rVV10", "relaxed_by": "our DFT code", "cell": {"a": 6.141}, "sites": [["Pb", "4a", 0, 0, 0], ["Se", "4b", 0.5, 0.5, 0.5]], "starting_structure": "a measured one from the Crystallography Open Database"}, "defect_in_r²SCAN+rVV10": {"supercell_vectors_Å": [[9.211, 0.0, -9.211], [0.0, 9.211, -9.211], [9.211, 9.211, 0.0]], "the_16_nearest_atoms_from_the_guest_by_charge_Å": {"0": [["Se", -0.01, 3.0, -0.02], ["Se", -0.01, -0.01, 3.01], ["Se", 3.02, -0.01, -0.02], ["Se", -0.01, -3.03, -0.02], ["Se", -3.04, -0.01, -0.01], ["Se", 0.0, -0.01, -3.05], ["Pb", 3.06, 0.0, 3.05], ["Pb", -0.01, 3.07, 3.06], ["Pb", 3.06, 3.07, -0.01], ["Pb", 0.0, -3.07, 3.06], ["Pb", -3.07, -0.01, 3.06], ["Pb", -3.07, 3.06, -0.01], ["Pb", -3.07, -3.07, -0.01], ["Pb", 0.0, 3.06, -3.08], ["Pb", -3.07, -0.01, -3.08], ["Pb", 3.07, -3.07, -0.01]]}}}, "notes": {"on all the methods": ["Charges from +2 to −2 were calculated, in a supercell of 54 atoms whose images lie 13.0 Å apart. There, at one mean-value k-point, away from Γ, VASP relaxed 43 defect structures with PBEsol, and then, with r²SCAN+rVV10, the best at each charge that the defect held. A relaxation stops, often at its first step in the second functional, once it is predicted to gain under 4 meV more in the first or 8 meV in the second (16 after its first step), and that gain is counted. One that runs out of steps may have up to 50 meV left. The size correction (after Kumagai and Oba) uses a static permittivity of over 200. Of the structures in PBEsol, 28 began from random distortions, at charges of +2, +1 and 0, and five of these came to no usable end. Where PBEsol left other forms near the best there, the lowest few were relaxed in r²SCAN+rVV10 too. That stage found no clearly lower state that is counted. Since the first supercell's size can decide between close structures, one more of them, at a charge of 0, was relaxed in r²SCAN+rVV10 in a larger one too. No clearly lower state came of that.", "At a charge of 0, it has 6 Se at 3.00 to 3.05 Å, where Pb had 6 Se at 3.07 Å.", "An electron that might trap itself beside it wasn't sought.", "Only the nearest neighbours are listed, so longer bonds may be left out.", "Every value leaves out spin–orbit coupling, which in r²SCAN+rVV10 narrows the host's gap by 0.54 eV (95%).", "The host was relaxed with its symmetry kept. On a coarser k-mesh that both codes took, VASP's gap with the supercell's PAW files differs from our DFT code's in HSE06 by +0.020 eV (+2.7%), and in DD-RSH-CAM by +0.061 eV (+11.4%). The conduction-band bottom is set by our DFT code's gap, so depths below it from VASP's cells would change by as much against VASP's own.", "DD-RSH-CAM's share of exact exchange comes from the electronic permittivity in r²SCAN, and wasn't made self-consistent. Fitted to the screening in the random-phase approximation on r²SCAN's bands, its inverse range is 1.19 Å⁻¹.", "Spin–orbit coupling closes the host's gap in r²SCAN, or nearly does, and may invert its bands, so that gap's change may understate how far the edges move.", "The search can still miss a lower structure. In 91 settled defects of a random sample, twelve further random starting structures at each charge that they held lowered the least energy at some Fermi level by over 0.1 eV in 11, in r²SCAN's first supercell. The median of those falls was 0.4 eV (17% of the gap), and the largest 1.9 eV. Counting unstable charges too, 27 of 424 states fell by over 0.1 eV. This record's values include no such further random structures.", "To scale any error here, 0.1 eV is 14% of this crystal's gap in HSE06. The tests and other runs of ours that the methods' notes cite mostly used earlier builds of the programs."], "on r²SCAN+rVV10": ["Aligned by the mean electrostatic potential, HSE06's valence-band top lies 0.12 eV below r²SCAN+rVV10's, and its conduction-band bottom 0.03 eV above r²SCAN+rVV10's, whose gap is 0.57 eV with the supercell's settings. Unless it is said below, a deep level stays put while those edges move, so its depth changes by that edge's shift.", "With r²SCAN+rVV10, VASP also relaxed the states that are stable or nearly so in a larger supercell, of 128 atoms whose images lie 17.4 Å apart, and corrected them likewise. That changed their energies by +0.11 eV at +1 and −0.01 eV at 0. In that cell they and the perfect crystal were last relaxed with four k-points in place of one, which by itself changed their energies by up to 0.01 eV, except that a state with a trapped or a widely spread carrier kept one, and takes that change from a state without it. The results include those changes, while the structures are the first cell's. Any other charge takes the change of the nearest one that was repeated. Counting from the valence-band top, the first cell alone gave no level in the gap.", "The defect is neutral at every Fermi level, with no level in the gap. No positive state was found to be stable in the gap (though the crossing (+1/0) lies only 0.27 eV inside the valence band).", "At a charge of +2 and +1, where it isn't stable, the last carriers may be the band's own, which only so small a cell holds near the defect.", "The chemical potentials rest on energies at 0 K in r²SCAN+rVV10, by our DFT code, of the elements, the host and any competing phases, each relaxed within its symmetry and searched for lower magnetic states in small cells. Those phases were picked from lists of known and predicted crystals by earlier calculations and learned potentials' estimates, so one may have been missed. Unmeasured cells that seem to be only the host with a little of the guest weren't counted.", "The formation energy depends only on the difference between the two chemical potentials, and other pairs may give the same."], "on HSE06": ["Our DFT code then relaxed the perfect cell and three of the defect's structures in HSE06, on the same lattice but without dispersion forces. The perfect cell's atoms hardly moved. The valence-band top is the perfect cell's highest level, moved by HSE06's step from its k-point to the true top, and the gap of 0.7 eV is HSE06's by our DFT code.", "At each structure's end our DFT code searched for a lower electronic state, with the net spin free. The atoms were held in that search, so it can miss a state that is lower only once they have moved. For the states that count it found none more than 0.03 eV lower.", "With r²SCAN+rVV10, VASP also relaxed the states that are stable or nearly so in a larger supercell, of 128 atoms whose images lie 17.4 Å apart, and corrected them likewise. That changed their energies by +0.11 eV at +1 and −0.01 eV at 0. In that cell they and the perfect crystal were last relaxed with four k-points in place of one, which by itself changed their energies by up to 0.01 eV, except that a state with a trapped or a widely spread carrier kept one, and takes that change from a state without it. HSE06 wasn't run in that cell, and its energies at those charges are given the same changes. Any other charge takes the change of the nearest one that was repeated.", "The defect is neutral at every Fermi level, with no level found in the gap. No positive state was found to be stable in the gap (though the crossing (+1/0) lies only 0.18 eV inside the valence band). No negative state was found to be stable in the gap.", "Counting from the valence-band top, the study from r²SCAN+rVV10's energies, in the same gap, has no level in the gap.", "The defect's own relaxation in HSE06 gained 0.03 eV at +2, 0.01 eV at +1 and 0.00 eV at 0."], "on DD-RSH-CAM": ["Our DFT code then relaxed the perfect cell and three of the defect's structures in DD-RSH-CAM, on the same lattice but without dispersion forces. The perfect cell's atoms hardly moved. The valence-band top is the perfect cell's highest level, moved by DD-RSH-CAM's step from its k-point to the true top, and the gap of 0.5 eV is DD-RSH-CAM's by our DFT code. DD-RSH-CAM's share of exact exchange falls from 100% at short range to 6% at long range, which is the inverse of the crystal's electronic permittivity, and is half way between at 0.4 Å.", "At each structure's end our DFT code searched for a lower electronic state, with the net spin free. The atoms were held in that search, so it can miss a state that is lower only once they have moved. For the states that count it found none more than 0.03 eV lower.", "With r²SCAN+rVV10, VASP also relaxed the states that are stable or nearly so in a larger supercell, of 128 atoms whose images lie 17.4 Å apart, and corrected them likewise. That changed their energies by +0.11 eV at +1 and −0.01 eV at 0. In that cell they and the perfect crystal were last relaxed with four k-points in place of one, which by itself changed their energies by up to 0.01 eV, except that a state with a trapped or a widely spread carrier kept one, and takes that change from a state without it. DD-RSH-CAM wasn't run in that cell, and its energies at those charges are given the same changes. Any other charge takes the change of the nearest one that was repeated.", "The defect is neutral at every Fermi level, with no level found in the gap. No positive state was found to be stable in the gap (though the crossing (+1/0) lies only 0.26 eV inside the valence band). No negative state was found to be stable in the gap.", "Counting from the valence-band top, the study from r²SCAN+rVV10's energies, in HSE06's gap of 0.7 eV, has no level in the gap.", "The defect's own relaxation in DD-RSH-CAM gained 0.01 eV at +2, 0.00 eV at +1 and 0.00 eV at 0."]}, "run_times": ["HSE06 single point, with a search for lower states, in our DFT code (54 atoms): 208 s on 8 vCPUs (AMD EPYC).", "HSE06 relaxation, with a search for lower states, in our DFT code, 4 runs (54 atoms): 107 to 2,133 s each on 8 vCPUs (AMD EPYC, Intel Xeon).", "HSE06 band edges of the host in our DFT code (2 atoms): 6 s on 16 vCPUs (AMD EPYC).", "DD-RSH-CAM single point, with a search for lower states, in our DFT code (54 atoms): 393 s on 8 vCPUs (AMD EPYC).", "DD-RSH-CAM relaxation, with a search for lower states, in our DFT code, 4 runs (54 atoms): 129 to 3,841 s each on 8 vCPUs (AMD EPYC, Intel Xeon).", "DD-RSH-CAM band edges of the host in our DFT code (2 atoms): 6 s on 16 vCPUs (AMD EPYC).", "HSE06 single point of a reference in our DFT code, 2 runs (1 to 2 atoms): 12 to 15 s each on 8 vCPUs (AMD EPYC).", "r²SCAN+rVV10 single point, with a search for lower states, in our DFT code, 2 runs (54 atoms): 60 to 86 s each on 8 vCPUs (AMD EPYC, Intel Xeon).", "r²SCAN+rVV10 single point of a reference in our DFT code, 2 runs (1 to 2 atoms): 4 to 5 s each on 8 vCPUs (AMD EPYC, Intel Xeon)."]}